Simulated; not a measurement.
{"formula": "Ni3Ge2", "space_group": "Pmma", "property": "phonon-limited electrical resistivity", "method": {"name": "Harmonic phonons and their coupling to the electrons by linear response in r²SCAN, without spin–orbit coupling, and then the Boltzmann equation, whose result our own script scales to the converged plasma energy", "program": "dft", "known_error": "In our tests it gave 0.35 to 1.6 times the measured resistivities of 37 compounds, and typically 0.85 times."}, "notes": ["The mesh of phonons stands for a supercell 11 Å wide. The electrons' smearing of 0.4 eV, with which the phonons were calculated, can hide a weak charge-density wave. For the sums over the Fermi surface, the phonons and their coupling were interpolated onto a much denser mesh.", "The resistivity that is given without an axis is the inverse of the conductivity's mean over directions, the mean free path is a mean too, and the plasma energy a root mean square.", "In our tests on 20 superconductors, λ in r²SCAN was typically 1.5 times the value inferred from experiment."], "caution": "Some of these results are doubtful; see the notes after them.", "structure": {"cell": {"a": 4.941, "b": 3.787, "c": 6.688}, "sites": [["Ni", "2a", 0, 0, 0], ["Ni", "2d", 0, 0.5, 0.5], ["Ni", "2e", 0.25, 0, 0.3291], ["Ge", "2e", 0.25, 0, 0.6796], ["Ge", "2f", 0.25, 0.5, 0.129]], "relaxed_in": "r²SCAN", "starting_structure": "a calculated one from the Open Quantum Materials Database"}, "values": {"resistivity_300K_microohm_cm": 25, "resistivity_by_axis_300K_microohm_cm": {"a": 26, "b": 16, "c": 47}, "resistivity_rise_300K_percent_per_K": 0.36, "resistivity_77K_microohm_cm": 4.4, "resistivity_of_8nm_wire_along_best_of_three_axes_300K_microohm_cm": 25, "current_weighted_mean_free_path_300K_nm": 5.7, "drude_lifetime_300K_fs": 11, "electronic_thermal_conductivity_by_wiedemann_franz_300K_W_per_m_K": 30, "plasma_energy_eV": 4.2, "plasma_energy_by_axis_eV": {"a": 3.9, "b": 5.3, "c": 3.0}, "root_mean_square_fermi_speed_1e6_m_per_s": 0.41, "states_of_both_spins_at_fermi_level_per_eV_per_atom": 0.5, "electron_phonon_coupling_lambda": 0.32, "transport_electron_phonon_coupling": 0.36, "phonon_energy_below_which_half_of_the_transport_coupling_lies_meV": 13, "phonon_energy_below_which_half_of_the_resistivity_at_77K_lies_meV": 10}, "ground_state": {"method": "r²SCAN", "program": "dft", "energy_above_hull_meV_per_atom": 10, "magnetic_order": "none"}, "notes_on_the_results": {"notes": ["In μΩ cm, the resistivity is 1207 times the transport coupling, λ_tr, over the square of the plasma energy in eV, times 0.97 for how fully 300 K excites the phonons, and times 1.00 for the rest: the current favours the states that scatter least, and the bands change within kT of the Fermi level. The rise with temperature and the value at 77 K are by Ziman's formula, which at 77 K lay 10 to 80% above the full Boltzmann equation in our tests.", "The wire is a square one along b, the best of three directions at right angles, whose walls scatter every electron diffusely. Wires in other directions may differ: in our two tests on cubic metals, they gave up to 7% more in NiAl, and about twice as much in ReO₃.", "The mean free path isn't scaled to the converged plasma energy, and its convergence with the mesh for the Fermi surface wasn't checked. With an eighth of the points on the mesh for the Fermi surface, the resistivity comes out within 1%, and the wire's differs by under 1%. The full mesh's density of states is within 3% of the converged one. The phonons' own mesh wasn't refined. At q = (0, 0, 0.5), q = (0, 0.5, 0), q = (0, 0.5, 0.5), q = (0.5, 0, 0.5), q = (0.5, 0.5, 0) and q = (0.5, 0.5, 0.5) in the reciprocal axes of the cell that is given, where a distortion would double the primitive cell, the phonons are merely interpolated, so an instability there could be missed.", "The remaining notes are on the crystal's structure and ground state.", "The crystal lies 10 meV per atom above another structure of this formula, one built by analogy with a form of Ni₃Sn₂, in space group Pnma."]}, "run_times": {"this_property": ["r²SCAN single point, 2 runs (10 atoms): 7 s (72 k-points) and 64 s (700 k-points) on 4 vCPUs (Intel Xeon).", "r²SCAN relaxation (10 atoms, 280 k-points, 2 steps): 11 s on 16 vCPUs (Intel Xeon).", "r²SCAN DFPT electron–phonon coupling with its ground state, Boltzmann resistivity and Eliashberg equations (10 atoms, 324 k-points, 12-point q-mesh, 6,144-point fine k- and q-mesh): 78 min on 60 vCPUs (Intel Xeon).", "Together these used 78 vCPU-hours."]}}